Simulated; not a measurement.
{"series": "Capture at the levels of Te_O in monoclinic ZrO₂", "what_changes": "the charge", "about": "These values are gathered from the members' own records, and the series may have further members that aren't given here. A pair of members is compared in the methods that have both. The methods disagree on it if two put it in opposite orders, each by more than any stated margin, and it's otherwise too close to tell if one is within that margin. Signs are counted likewise. A percentage is null where the mean size is within the margin. Agreement between methods doesn't show that they're right.", "quantities": [{"quantity": "the level above the valence band, in eV", "methods_and_checks": ["DFT, in supercells of 120 to 224 sites, with the screened hybrid HSE06, r²SCAN with 1/ε∞ of exact exchange (DD-r²SCAN), the middle-range hybrid HISS and plain r²SCAN. Each has its own band edges and its own curves, along the line between the two charges' minima. A small v is a vacancy. HSE06's levels passed their lab check, missing 55 measured ones, mostly in Si, Ge and GaN, by 0.13 eV on average (10% of the gap), while HISS's and r²SCAN's failed it. HSE06's differences within a host missed by 0.14 eV, nearly their own mean size, its only three in oxides were about 0.4 eV too shallow, and no gate oxide or silicon nitride was checked."], "members": [{"member": "(+8/+7)", "note": "It lies on site 2 of O's 2 kinds (3 Zr at a mean 2.09 Å in the crystal). +7 is never the stable charge. Its own record has further notes. In Te_O(+8), Te has left its site. In Te_O(+7), Te has left its site.", "HSE06": 1.8, "DD-r²SCAN": 2.17, "HISS": 2.48, "r²SCAN": 0.9}, {"member": "(+6/+5)", "note": "It lies on site 1 of O's 2 kinds (4 Zr at a mean 2.21 Å in the crystal). +5 is never the stable charge. Its own record has further notes. In Te_O(+6), Te has left its site. In Te_O(+5), Te has left its site.", "HSE06": 1.5, "DD-r²SCAN": 1.78, "HISS": 2.23, "r²SCAN": 0.92}, {"member": "(+4/+3)", "note": "It lies on site 1 of O's 2 kinds (4 Zr at a mean 2.21 Å in the crystal). +3 is never the stable charge. Its own record has further notes. In Te_O(+4), Te has left its site. In Te_O(+3), Te has left its site.", "HSE06": 3.07, "DD-r²SCAN": 3.38, "HISS": 3.67, "r²SCAN": 2.23}, {"member": "(+2/+1)", "note": "It lies on site 2 of O's 2 kinds (3 Zr at a mean 2.09 Å in the crystal). +1 is never the stable charge. Its own record has further notes. In Te_O(+2), Te has left its site. In Te_O(+1), Te has left its site.", "HSE06": 3.38, "DD-r²SCAN": 3.66, "HISS": 3.94, "r²SCAN": 2.6}, {"member": "(+1/0)", "note": "It lies on site 2 of O's 2 kinds (3 Zr at a mean 2.09 Å in the crystal). +1 is never the stable charge. Its own record has further notes. In Te_O(+1), Te has left its site.", "HSE06": 2.65, "HISS": 3.16, "r²SCAN": 1.98}, {"member": "(0/-1)", "note": "It lies on site 2 of O's 2 kinds (3 Zr at a mean 2.09 Å in the crystal).", "HSE06": 4.92, "DD-r²SCAN": 5.34, "HISS": 5.63, "r²SCAN": 4.08}]}, {"quantity": "the mean of the two charges' relaxation energies, in eV", "methods_and_checks": ["DFT, in supercells of 120 to 224 sites, with the screened hybrid HSE06, r²SCAN with 1/ε∞ of exact exchange (DD-r²SCAN), the middle-range hybrid HISS and plain r²SCAN. Each has its own band edges and its own curves, along the line between the two charges' minima. A small v is a vacancy. These missed their lab check: 20 in HSE06, mostly in GaN, were too large by 0.17 eV on average (53% of their mean), as an offset and not a factor, though changes within a host were good to 28%."], "members": [{"member": "(+8/+7)", "note": "It lies on site 2 of O's 2 kinds (3 Zr at a mean 2.09 Å in the crystal). +7 is never the stable charge. Its own record has further notes. In Te_O(+8), Te has left its site. In Te_O(+7), Te has left its site.", "HSE06": 2.15, "DD-r²SCAN": 2.31, "HISS": 2.45, "r²SCAN": 1.95}, {"member": "(+6/+5)", "note": "It lies on site 1 of O's 2 kinds (4 Zr at a mean 2.21 Å in the crystal). +5 is never the stable charge. Its own record has further notes. In Te_O(+6), Te has left its site. In Te_O(+5), Te has left its site.", "HSE06": 1.92, "DD-r²SCAN": 2.01, "HISS": 2.17}, {"member": "(+4/+3)", "note": "It lies on site 1 of O's 2 kinds (4 Zr at a mean 2.21 Å in the crystal). +3 is never the stable charge. Its own record has further notes. In Te_O(+4), Te has left its site. In Te_O(+3), Te has left its site.", "HSE06": 1.42, "DD-r²SCAN": 1.47, "HISS": 1.55, "r²SCAN": 1.32}, {"member": "(+2/+1)", "note": "It lies on site 2 of O's 2 kinds (3 Zr at a mean 2.09 Å in the crystal). +1 is never the stable charge. Its own record has further notes. In Te_O(+2), Te has left its site. In Te_O(+1), Te has left its site.", "HSE06": 1.53, "DD-r²SCAN": 1.62, "r²SCAN": 1.41}, {"member": "(+1/0)", "note": "It lies on site 2 of O's 2 kinds (3 Zr at a mean 2.09 Å in the crystal). +1 is never the stable charge. Its own record has further notes. In Te_O(+1), Te has left its site.", "HSE06": 1.03, "DD-r²SCAN": 1.07, "HISS": 1.12, "r²SCAN": 0.94}, {"member": "(0/-1)", "note": "It lies on site 2 of O's 2 kinds (3 Zr at a mean 2.09 Å in the crystal). HSE06's, DD-r²SCAN's, HISS's and r²SCAN's rest on an extended curve.", "HSE06": 0.75, "DD-r²SCAN": 0.81, "HISS": 0.86, "r²SCAN": 0.59}]}, {"quantity": "the classical barrier to capturing an electron, in eV, where the level is in the gap and the curves give one under 2.5", "methods_and_checks": ["DFT, in supercells of 120 to 224 sites, with the screened hybrid HSE06, r²SCAN with 1/ε∞ of exact exchange (DD-r²SCAN), the middle-range hybrid HISS and plain r²SCAN. Each has its own band edges and its own curves, along the line between the two charges' minima. A small v is a vacancy. These missed their lab check: half of 16 in HSE06 were 0.12 to 2.3 eV where the measured activation energy is under 0.09, so a high one doesn't show that the real capture is slow."], "members": [{"member": "(+8/+7)", "note": "It lies on site 2 of O's 2 kinds (3 Zr at a mean 2.09 Å in the crystal). +7 is never the stable charge. Its own record has further notes. In Te_O(+8), Te has left its site. In Te_O(+7), Te has left its site."}, {"member": "(+6/+5)", "note": "It lies on site 1 of O's 2 kinds (4 Zr at a mean 2.21 Å in the crystal). +5 is never the stable charge. Its own record has further notes. In Te_O(+6), Te has left its site. In Te_O(+5), Te has left its site."}, {"member": "(+4/+3)", "note": "It lies on site 1 of O's 2 kinds (4 Zr at a mean 2.21 Å in the crystal). +3 is never the stable charge. Its own record has further notes. In Te_O(+4), Te has left its site. In Te_O(+3), Te has left its site. HSE06's, DD-r²SCAN's and r²SCAN's rest on an extended curve."}, {"member": "(+2/+1)", "note": "It lies on site 2 of O's 2 kinds (3 Zr at a mean 2.09 Å in the crystal). +1 is never the stable charge. Its own record has further notes. In Te_O(+2), Te has left its site. In Te_O(+1), Te has left its site. HSE06's, DD-r²SCAN's, HISS's and r²SCAN's rest on an extended curve.", "HSE06": 0.04, "HISS": 0.06, "r²SCAN": 0.01}, {"member": "(+1/0)", "note": "It lies on site 2 of O's 2 kinds (3 Zr at a mean 2.09 Å in the crystal). +1 is never the stable charge. Its own record has further notes. In Te_O(+1), Te has left its site. r²SCAN's rests on an extended curve."}, {"member": "(0/-1)", "note": "It lies on site 2 of O's 2 kinds (3 Zr at a mean 2.09 Å in the crystal). HSE06's, DD-r²SCAN's, HISS's and r²SCAN's rest on an extended curve.", "HSE06": 0.04, "DD-r²SCAN": 0.0, "HISS": 0.03}]}, {"quantity": "the classical barrier to capturing a hole, in eV, where the level is in the gap and the curves give one under 2.5", "methods_and_checks": ["DFT, in supercells of 120 to 224 sites, with the screened hybrid HSE06, r²SCAN with 1/ε∞ of exact exchange (DD-r²SCAN), the middle-range hybrid HISS and plain r²SCAN. Each has its own band edges and its own curves, along the line between the two charges' minima. A small v is a vacancy. These missed their lab check: half of 16 in HSE06 were 0.12 to 2.3 eV where the measured activation energy is under 0.09, so a high one doesn't show that the real capture is slow."], "members": [{"member": "(+8/+7)", "note": "It lies on site 2 of O's 2 kinds (3 Zr at a mean 2.09 Å in the crystal). +7 is never the stable charge. Its own record has further notes. In Te_O(+8), Te has left its site. In Te_O(+7), Te has left its site.", "HSE06": 0.04, "DD-r²SCAN": 0.0, "HISS": 0.0}, {"member": "(+6/+5)", "note": "It lies on site 1 of O's 2 kinds (4 Zr at a mean 2.21 Å in the crystal). +5 is never the stable charge. Its own record has further notes. In Te_O(+6), Te has left its site. In Te_O(+5), Te has left its site.", "HSE06": 0.02, "DD-r²SCAN": 0.0, "HISS": 0.03}, {"member": "(+4/+3)", "note": "It lies on site 1 of O's 2 kinds (4 Zr at a mean 2.21 Å in the crystal). +3 is never the stable charge. Its own record has further notes. In Te_O(+4), Te has left its site. In Te_O(+3), Te has left its site."}, {"member": "(+2/+1)", "note": "It lies on site 2 of O's 2 kinds (3 Zr at a mean 2.09 Å in the crystal). +1 is never the stable charge. Its own record has further notes. In Te_O(+2), Te has left its site. In Te_O(+1), Te has left its site."}, {"member": "(+1/0)", "note": "It lies on site 2 of O's 2 kinds (3 Zr at a mean 2.09 Å in the crystal). +1 is never the stable charge. Its own record has further notes. In Te_O(+1), Te has left its site. HSE06's, DD-r²SCAN's, HISS's and r²SCAN's rest on an extended curve."}, {"member": "(0/-1)", "note": "It lies on site 2 of O's 2 kinds (3 Zr at a mean 2.09 Å in the crystal). HSE06's is over 2.5."}]}]}